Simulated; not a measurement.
{"formula": "MgNiAl3", "space_group": "P2_1/m", "property": "orbital make-up of the electronic states", "method": {"name": "r²SCAN, with Löwdin's projections of the states", "program": "our DFT code", "known_error": "In our tests on 61 crystals, our DFT code and VASP agreed within 0.05 eV on a centre and 1 point on a share nine times in ten, but another choice of orbitals often changes a share by 10 to 60% of itself, and typically moves a centre by 0.1 eV, or by 0.3 for an early metal's d and 0.7 for a metal's p."}, "notes": ["Our DFT code projects the states on free atoms' orbitals, made orthogonal by Löwdin's method, and our own script averages over energy, so counts and shares are approximate.", "A shell's centre is the mean energy of the middle 80% of its filled states, over all its element's atoms, and its marks are the means around their 10% and 90% points. Its count includes its share of the bonds, so a formally empty shell has one too.", "Energies are from the Fermi level, and states are counted down to −12 eV, or −17 for Al 3p. A shell may have gaps between its marks, so its centre is a mean and needn't be a level. Weight in a distant band can pull a mark far out, and the centre too.", "Densities of states are of both spins, and are converged to about 5%, except beside narrow peaks and in dips. Those at the Fermi level are averaged over about 0.1 eV, so beside a steep edge they take in its tail.", "The rest of the states lies in shells that aren't named, such as most elements' outer s, or in no orbital, as between the atoms. Most metals' empty p shells aren't projected on, so their neighbours' counts and shares take in part of that weight."], "structure": {"cell": {"a": 6.22, "b": 3.796, "c": 7.162, "beta": 106.49}, "sites": [["Mg", "2e", 0.1863, 0.25, 0.1694], ["Ni", "2e", 0.484, 0.25, 0.7481], ["Al", "2e", 0.0899, 0.25, 0.6465], ["Al", "2e", 0.6433, 0.25, 0.4747], ["Al", "2e", 0.6545, 0.25, 0.096]], "relaxed_in": "r²SCAN", "starting_structure": "a calculated one from the Alexandria database"}, "values": {"filled_shells": {"Ni 3d": {"electrons_per_atom": 9.0, "centre_eV": -2.5, "lower_mark_eV": -3.7, "upper_mark_eV": -1.4}, "Al 3p": {"electrons_per_atom": 2.4, "centre_eV": -3.73, "lower_mark_eV": -7.8, "upper_mark_eV": -0.7}}, "states_at_the_fermi_level_per_eV_per_atom": 0.34, "mean_states_per_eV_per_atom_in_ranges_from_the_fermi_level": {"−1.5 to 0 eV": 0.45, "−0.3 to 0 eV": 0.37, "0 to 0.3 eV": 0.31, "0 to 1.5 eV": 0.3}, "shares_at_the_fermi_level_percent": {"Al 3p": 54, "Ni 3d": 17, "the rest": 29}, "states_at_the_fermi_level_per_eV_per_atom_of_its_element": {"Ni 3d": 0.29, "Al 3p": 0.3}}, "ground_state": {"method": "r²SCAN", "program": "our DFT code", "energy_above_hull_meV_per_atom": 38, "magnetic_order": "none"}, "notes_on_the_results": {"notes": ["Within 1.5 eV of the Fermi level the density of states, per eV and atom and averaged over about 0.1 eV, is highest (0.62) at −1.40 eV. Within 1.5 eV of the Fermi level it is lowest (0.24) at +0.55 eV."]}, "run_times": {"this_property": ["Our DFT code, r²SCAN single point with density of states (10 atoms, 270 k-points, 1,870-point k-mesh for the density of states): 21 s on 16 vCPUs (AMD EPYC)."]}}